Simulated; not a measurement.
{"formula": "Sr3YSe4", "space_group": "Cmmm", "property": "orbital make-up of the electronic states", "method": {"name": "r²SCAN+rVV10, with Löwdin's projections of the states", "program": "our DFT code", "known_error": "In our tests on 61 crystals, our DFT code and VASP agreed within 0.05 eV on a centre and 1 point on a share nine times in ten, but another choice of orbitals often changes a share by 10 to 60% of itself, and typically moves a centre by 0.1 eV, or by 0.3 for an early metal's d and 0.7 for a metal's p."}, "notes": ["Our DFT code projects the states on free atoms' orbitals, made orthogonal by Löwdin's method, and our own script averages over energy, so counts and shares are approximate.", "A shell's centre is the mean energy of the middle 80% of its filled states, over all its element's atoms, and its marks are the means around their 10% and 90% points. Its count includes its share of the bonds, so a formally empty shell has one too.", "Energies are from the Fermi level, and states are counted down to −17 eV. A shell may have gaps between its marks, so its centre is a mean and needn't be a level. Weight in a distant band can pull a mark far out, and the centre too.", "Densities of states are of both spins, and are converged to about 5%, except beside narrow peaks and in dips. Those at the Fermi level are averaged over about 0.1 eV, so beside a steep edge they take in its tail.", "The rest of the states lies in shells that aren't named, such as most elements' outer s, or in no orbital, as between the atoms. Most metals' empty p shells aren't projected on, so their neighbours' counts and shares take in part of that weight.", "The empty d shell of Sr is projected on for the shares, and not for the counts.", "The d shells of Sr and Y are wide enough to take in part of the neighbours' states, so their weight in the filled states and at the Fermi level can be too high.", "These states are calculated without spin–orbit coupling, which would split Se 4p."], "structure": {"cell": {"a": 8.643, "b": 12.183, "c": 4.283}, "sites": [["Sr", "2a", 0, 0, 0], ["Sr", "4f", 0.25, 0.25, 0.5], ["Y", "2b", 0.5, 0, 0], ["Se", "4h", 0.2648, 0, 0.5], ["Se", "4i", 0, 0.2587, 0]], "relaxed_in": "r²SCAN+rVV10", "starting_structure": "a calculated one from the Alexandria database"}, "values": {"filled_shells": {"Y 4d": {"electrons_per_atom": 2.0, "centre_eV": null, "lower_mark_eV": null, "upper_mark_eV": -0.2}, "Se 4p": {"electrons_per_atom": 5.2, "centre_eV": -4.37, "lower_mark_eV": -5.4, "upper_mark_eV": -3.6}}, "states_at_the_fermi_level_per_eV_per_atom": 0.26, "mean_states_per_eV_per_atom_in_ranges_from_the_fermi_level": {"−1.5 to 0 eV": 0.083, "−0.3 to 0 eV": 0.22, "0 to 0.3 eV": 0.34, "0 to 1.5 eV": 0.48}, "shares_at_the_fermi_level_percent": {"Y 4d": 46, "Sr 4d": 42, "Se 4p": 7, "the rest": 5}, "states_at_the_fermi_level_per_eV_per_atom_of_its_element": {"Sr 4d": 0.28, "Y 4d": 0.95, "Se 4p": 0.036}}, "ground_state": {"method": "r²SCAN+rVV10", "program": "our DFT code", "energy_above_hull_meV_per_atom": 33, "magnetic_order": "none"}, "notes_on_the_results": {"notes": ["Part of Y 4d lies far down, among the s bands, which pull its lower mark down to −10.8 eV, and can pull its centre too, which comes out at −3.96 eV, so neither is given as a value.", "Within 1.5 eV of the Fermi level the density of states, per eV and atom and averaged over about 0.1 eV, is highest (0.71) at the upper end of that range. Unaveraged, it is under 0.002, as in a gap or a very light band, from about −2.98 to −0.88 eV."]}, "run_times": {"this_property": ["Our DFT code, r²SCAN+rVV10 single point with density of states, 2 runs (8 atoms, 200 k-points, 1,500-point k-mesh for the density of states): 22 to 24 s each on 16 vCPUs (AMD EPYC).", "Of these, the runs added for the analysis of the shells (methods run: r²SCAN+rVV10) used 5.9 vCPU-minutes.", "Of these, the runs added for the analysis of the Fermi level (methods run: r²SCAN+rVV10) used 6.4 vCPU-minutes.", "A calculation may also rest on runs that weren't added for it."]}}